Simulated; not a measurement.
{"formula": "SnF4", "space_group": "I4_1/a", "property": "effective masses", "method": {"name": "r²SCAN without spin–orbit coupling or phonons, as the bare bands' conductivity masses, averaged over each edge's carriers at 300 K", "program": "The DFT code and BoltzTraP2 26.3.1", "known_error": "We have no test on bands as narrow as its holes', whose masses depend strongly on the functional, and whose real carriers often hop as small polarons, while in our tests the electrons' masses of 12 semiconductors were 8% off HSE06's."}, "notes": ["A carrier's mass is the harmonic mean over directions.", "The distance to the next band is the least at one k-point, among the states within 0.1 eV of the edge.", "Coordinates of k are in the reciprocal axes of the conventional cell.", "The remaining notes are on the crystal's structure and ground state.", "The gap of a halide in r²SCAN is typically 25 to 35% too narrow, by our tests."], "caution": "Some of these results are doubtful; see the notes after them.", "structure": {"origin_choice": 2, "cell": {"a": 4.906, "c": 9.774}, "sites": [["Sn", "4a", 0, 0.25, 0.125], ["F", "16f", 0.1718, 0.0465, 0.3019]], "relaxed_in": "r²SCAN", "starting_structure": "a calculated one from the Alexandria database"}, "values": {"electron_mass_mₑ": 0.55, "electron_masses_by_direction_mₑ": {"in the ab plane": 0.61, "along c": 0.46}, "electron_density_of_states_mass_mₑ": 0.54, "effective_density_of_conduction_states_at_300_K_per_cm3": 1e+19, "conduction_bottom_at": "Γ", "distance_to_the_next_conduction_band_eV": 3.42, "hole_mass_mₑ": 4.3, "hole_masses_by_direction_mₑ": {"in the ab plane": 8.9, "along c": 2.1}, "hole_density_of_states_mass_mₑ": 9.5, "effective_density_of_valence_states_at_300_K_per_cm3": 7.4e+20, "valence_top_at": "zone-boundary point k = (0, 0, 1)", "distance_to_the_next_valence_band_eV": 0.0}, "ground_state": {"method": "r²SCAN", "program": "dft", "energy_above_hull_meV_per_atom": 21, "magnetic_order": "none"}, "notes_on_the_results": {"notes": ["Two bands meet at the valence top, to within 5 meV.", "HSE06 puts the valence top at Γ, so the holes' masses may differ from these.", "The remaining notes are on the crystal's structure and ground state.", "The crystal's relaxation began in space group C2/c with 10 atoms in the primitive cell, and ended within 0.03 Å of the higher symmetry of space group I4_1/a.", "The crystal lies 21 meV per atom above another structure of this formula, a measured one (COD 1528582) in space group I4/mmm."]}, "run_times": {"this_property": ["r²SCAN single point with band energies (10 atoms, 75 k-points, bands at 130 k-points): 7 s on 4 vCPUs (AMD EPYC).", "r²SCAN single point with band energies, 4 runs (10 atoms, 75 k-points): from 5 s (bands at 264 k-points) to 9 s (bands at 320 k-points) on 16 vCPUs, summing to 28 s.", "BoltzTraP2, band interpolation and Boltzmann transport (10 atoms, 7 bands, 657 irreducible k-points): 11 s on 4 vCPUs (AMD EPYC).", "Together these used 8.7 vCPU-minutes."]}}